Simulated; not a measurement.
{"formula": "Tl3AsSe3", "space_group": "R3m", "property": "the band gap in LAK, TASK, mTASK or HLE17, semilocal stand-ins for a hybrid", "method": {"name": "a meta-GGA made for gaps, starting from the crystal as relaxed in r²SCAN+rVV10", "program": "VASP 6.6.1", "settings": {"functional": "LAK"}, "run_in": "LAK", "in_general": "Each meta-GGA is self-consistent on the ground state's structure and magnetic order, without spin–orbit coupling. In our tests against measured gaps, mean errors for s–p semiconductors and wide-gap insulators were: TASK +0.1 and −0.5 eV, mTASK +0.4 and +0.5, LAK −0.2 and −2.4, HLE17 −0.3 and −1.7, and r²SCAN −0.6 and −2.5. All were low for oxides with empty d shells, and TASK averaged −0.7 in oxides and fluorides. VASP gives the levels, and our own scripts find the band edges. Any check in GPAW calls Libxc through a wrapper of our own for LAK and HLE17, and makes some of its PAW files afresh."}, "structure": {"cell": {"a": 9.901, "c": 7.114}, "sites": [["Tl", "9b", 0.1288, 0.8712, 0], ["As", "3a", 0, 0, 0.5906], ["Se", "9b", 0.1257, 0.8743, 0.4428]], "relaxed_in": "r²SCAN+rVV10", "starting_structure": "a calculated one from the Materials Project"}, "values": {"band_gap_in_LAK_in_eV": 1.0, "excess_of_the_least_direct_gap_over_the_band_gap_in_LAK_in_eV": 0}, "notes_on_the_results": {"notes": ["Band gap in LAK, by VASP, on the structure that r²SCAN+rVV10 gave: 1.00 eV, direct, at the zone-boundary point k = (0, 1, 0.5). Here k is in the reciprocal axes of the conventional cell.", "Band gap in r²SCAN+rVV10 itself, by our DFT code in the ground state: 0.74 eV, direct, at the zone-boundary point k = (0, 1, 0.5)."]}, "run_times": {"this_calculation": ["VASP, LAK ground state and band-edge search (7 atoms, 100 k-points): 2.4 min on 16 vCPUs (AMD EPYC)."]}}